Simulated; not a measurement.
{"formula": "K2NpI2Cl4", "space_group": "I4/mmm", "property": "electric field gradients and quadrupole couplings", "method": {"name": "r²SCAN+U (U = 1 eV on Np)", "program": "dft", "known_error": "In our tests on 74 crystals, none a known magnet or with a U, 83 quadrupole couplings lay typically 10% from the measured ones, but small ones can be far off, and in four salts with nearly degenerate d orbitals Fe's Mössbauer splittings were mostly 1.6 to 3 times too large."}, "notes": ["The gradients are for atoms at rest. Vzz is the tensor's principal value of largest size. A coupling is the size of eQVzz/h, for the isotope's tabulated quadrupole moment Q (Stone, IAEA, INDC(NDS)-0833, 2021).", "Spin–orbit coupling is left out, which can move the gradients at and beside Np and I. In our tests it moved some heavy elements' by next to nothing, and Bi's in Bi₂Se₃ by over half.", "The gradients are those of the magnetic state, whose order, uneven filling of the orbitals or slight distortion can give a site a gradient or an asymmetry that the structure's symmetry forbids. Where it makes a site's atoms differ, the largest is given. An NQR line leaves out the hyperfine field of that order, which would split it.", "The remaining notes are on the crystal's structure and ground state.", "The ground state's moments on neptunium are the spins alone, without the orbital moments that spin–orbit coupling brings. The real moments on neptunium, and their order, may be quite different, or they may vanish.", "With spin–orbit coupling a gap in r²SCAN+U is usually too narrow, so it needn't be nearer the real one than the gap without.", "r²SCAN+U can choose the wrong magnetic order, or give one to a crystal that really has none."], "caution": "The crystal's structure or ground state is in some doubt; see the notes after the results.", "structure": {"cell": {"a": 7.469, "c": 11.658}, "sites": [["K", "4d", 0, 0.5, 0.25], ["Np", "2a", 0, 0, 0], ["I", "4e", 0, 0, 0.2605], ["Cl", "8h", 0.2446, 0.2446, 0]], "relaxed_in": "r²SCAN+U (U = 1 eV on Np)", "starting_structure": "a calculated one from the Alexandria database"}, "values": {"sites": {"K": {"Vzz_1e21_V_per_m2": 0.67, "asymmetry": 0.0, "isotope": "39K", "quadrupole_coupling_size_MHz": 0.971, "highest_NQR_line_MHz": 0.485}, "Np": {"Vzz_1e21_V_per_m2": null}, "I": {"Vzz_1e21_V_per_m2": 10.1, "asymmetry": 0.0, "isotope": "127I", "quadrupole_coupling_size_MHz": 168, "highest_NQR_line_MHz": 50.3}, "Cl": {"Vzz_1e21_V_per_m2": 2.77, "asymmetry": 0.55, "Vzz_axis": "at right angles to c (towards a neighbouring Np)", "isotope": "35Cl", "quadrupole_coupling_size_MHz": 5.48, "highest_NQR_line_MHz": 2.87}}}, "ground_state": {"method": "r²SCAN+U", "program": "dft", "energy_above_hull_meV_per_atom": 83, "magnetic_order": "antiferromagnetic"}, "notes_on_the_results": {"notes": ["In 10²¹ V/m², Vzz comes out as +32.2 (asymmetry 0.00) at Np. That isn't given as a value, since the f shell may be partly filled, and this calculation can't be relied on for which of its orbitals are filled.", "By Löwdin's projections, Cl's p orbital along the axis of Vzz holds 1.74 electrons, and the two across it 1.85 each on average. These counts move charge from anions to cations, so they compare only between sites with like neighbours, and to about 0.03 electron. In our tests an imbalance of under 0.2 electron followed the gradient poorly.", "The remaining notes are on the crystal's structure and ground state.", "The spins lie 7.5 Å or more apart and hardly couple, so they would be paramagnetic at all but the lowest temperatures.", "The electrons with a U may settle in several states, and this is the lowest that a search found in this cell."]}, "run_times": {"this_property": ["r²SCAN+U single point with electric field gradients (18 atoms, 64 k-points, spin-polarised): 28 s on 16 vCPUs (Intel Xeon).", "r²SCAN+U single point (18 atoms, 64 k-points, spin-polarised): 51 s on 16 vCPUs (Intel Xeon).", "Together these used 21 vCPU-minutes."]}}